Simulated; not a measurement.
{"material": "amorphous SiO₂/largely crystalline HfO₂ with an oxide layer of 75% Zr and 25% La", "family": "dipole layers between amorphous silica and largely crystalline hafnia", "design": {"dopant": "La", "codopant": "Zr", "share": 75}, "added_cations_1e14_per_cm2": {"La": 1.81, "Zr": 5.44}, "method": "Learned potentials made this structure. NEP89 quenched the two films, and PET-MAD relaxed them, and then, with every mass set to 25 u, melted the middle of the stack at 5000 K, held it at 3200 K for 4.5 ps, cooled it to 1400 K in 9 ps and then to 100 K, and relaxed it. r²SCAN at 500 eV (PAW, Γ point, dipole correction) then relaxed it for up to 12 steps, towards 0.12 eV/Å. Atoms tagged 0 stayed where the potentials put them, and those tagged 2 moved as one body. The undoped stacks' and crystalline oxides' values were calculated beforehand in the DFT code, with the same PAW files. A threshold shift is the vacuum step of a blank, which is the same stack with a layer of HfO₂, less this stack's.", "check_against_measurements": "This method missed its check: for six elements, differences between mean shifts were 0.32 V off, where 0.25 was allowed and predicting no change gives 0.44. That supports a large change's direction, and not its size. The other quantities are unchecked. No measured shift was compared for Zr.", "limits": "There is no silicon channel, gate metal or fixed charge, and the layer was put at the interface by hand. The potentials have no explicit long-range electrostatics. PET-MAD's energies favour large dipoles more than r²SCAN's do, so it probably exaggerates differences between layers. The slab's free faces can set its gap. The melt's height is fixed by an assumed volume for each oxide, which the added thickness mostly repeats.", "note": "This is one small glass. Its step scatters from glass to glass by 0.6 to 1.2 V, depending on the layer, so only the mean of many is a prediction. A state's shares are as the DFT code divides it among the atoms, and another division would give other shares.", "zero_of_the_shifts": "The blank only adds HfO₂ to HfO₂, which should shift nothing, yet its vacuum step lies 0.26 ± 0.05 V from that of the stack with no layer, for an unknown cause. So the zero of these shifts is unsure by about that much, and those from the blank were mostly more negative than the measured ones. This layer's mean shift is negative from the blank and positive from the stack with no layer, so the calculation doesn't show which way it moves a threshold.", "threshold_shift_of_all_cells_V": {"mean": -0.254, "standard_error": 0.067, "cells": 128, "mean_from_the_stack_with_no_layer": 0.01}, "r2SCAN": {"vacuum_step_hafnia_less_silica_eV": -1.723, "slab_gap_eV": 2.192, "highest_filled_state_shares": {"O": 0.93, "Si": 0.07, "Hf": 0.0, "Zr": 0.0, "La": 0.0}, "lowest_empty_state_shares": {"O": 0.43, "Si": 0.0, "Hf": 0.37, "Zr": 0.2, "La": 0.0}, "threshold_shift_V": -0.135, "largest_force_left_eV_per_angstrom": 0.075, "dopants": {"La": {"effective_coordination_number": 5.17, "oxygen_bond_angstrom": 2.389, "share_of_its_oxygens_on_Si": 0.55, "share_of_its_oxygens_on_Hf": 0.55}, "Zr": {"effective_coordination_number": 5.31, "oxygen_bond_angstrom": 2.083, "share_of_its_oxygens_on_Si": 0.14, "share_of_its_oxygens_on_Hf": 0.86}}, "Si_O_Si_bridges": 43, "oxygens_on_one_Si": 10, "O_O_bonds": 0}, "structure_from_the_learned_potentials": {"cell_angstrom": [10.5, 10.5, 29.0], "elements": "O O Si O Si O O O O O Si Si O O O O O O O Si O O Si O O O O O Si O O O O Si O Si O Si O O Si O O O Si O O O Si O Si Si Si Si Si O O O O O O O O O Si Si Si Si O Si O Si Hf O O O Hf Hf O O O O O O Hf Hf O O O O O O O O O O O O O O O Hf Hf O O Hf Hf O O Hf Hf O O O Hf O O Hf Hf Hf O Hf O O O O O Hf O O Hf Hf O Hf O O O O Hf Hf O O Hf Hf Zr O O O Zr Zr La Zr Zr O O O O O O O O O O O La Zr O", "tags": "00010011011110000011101100110101000001010110010010111111110011111000000011221221212122212111122122222211211112222122112211212112221121111212111211111111111111111111111", "positions_angstrom": [[3.497, 2.172, 6.274], [4.709, 10.22, 8.601], [0.591, 2.062, 8.636], [7.515, 2.608, 9.285], [2.102, 1.363, 6.284], [1.678, 7.81, 5.176], [0.9, 2.24, 10.195], [3.196, 1.006, 10.394], [9.574, 1.588, 8.292], [9.724, 1.665, 12.861], [6.821, 3.972, 9.728], [8.909, 5.504, 11.536], [5.614, 3.563, 10.739], [1.025, 2.388, 5.618], [9.637, 4.157, 6.367], [4.038, 8.484, 5.828], [7.383, 0.137, 8.243], [5.687, 0.768, 6.434], [2.128, 5.165, 12.644], [3.551, 5.592, 12.094], [9.699, 6.57, 10.562], [10.448, 8.305, 8.909], [4.616, 0.992, 9.61], [7.732, 4.901, 10.671], [1.365, 6.654, 7.556], [8.922, 6.267, 7.987], [7.784, 8.144, 9.609], [2.361, 7.9, 9.862], [2.509, 8.99, 5.934], [8.359, 7.842, 15.021], [2.26, 10.498, 5.409], [0.845, 0.052, 11.437], [4.19, 7.248, 8.204], [8.236, 1.189, 9.111], [9.948, 6.637, 5.641], [6.011, 10.142, 7.575], [7.526, 5.428, 5.947], [3.913, 7.289, 9.795], [5.747, 3.474, 6.348], [6.99, 0.658, 13.215], [4.978, 2.168, 6.888], [8.432, 6.324, 12.878], [10.029, 4.457, 11.955], [4.911, 2.234, 8.531], [9.001, 5.64, 6.495], [6.184, 7.636, 13.3], [5.216, 6.1, 6.308], [1.629, 1.094, 7.832], [1.832, 1.354, 11.184], [0.963, 3.523, 7.996], [4.934, 8.203, 12.45], [9.049, 7.388, 9.178], [5.612, 0.638, 12.407], [5.575, 3.424, 12.368], [7.421, 6.892, 14.049], [3.75, 5.822, 10.501], [4.901, 8.083, 10.817], [4.724, 9.777, 12.798], [6.573, 4.87, 8.401], [2.074, 9.091, 7.486], [9.389, 9.455, 12.547], [5.737, 0.721, 10.766], [8.779, 0.648, 10.549], [4.809, 2.029, 12.762], [9.684, 0.365, 11.861], [6.244, 4.941, 6.794], [4.938, 7.596, 6.836], [1.471, 7.997, 8.482], [6.199, 8.6, 7.108], [1.042, 6.544, 5.957], [1.518, 5.007, 5.674], [0.704, 3.779, 6.393], [9.419, 9.056, 19.546], [4.591, 5.357, 20.077], [6.232, 6.634, 22.009], [9.732, 4.111, 21.819], [6.385, 6.247, 19.307], [7.982, 5.519, 22.301], [7.978, 9.398, 23.755], [5.194, 8.022, 19.173], [6.232, 4.11, 21.817], [0.77, 8.072, 19.865], [2.732, 6.633, 22.01], [0.996, 0.175, 20.194], [4.482, 5.52, 22.301], [0.98, 0.271, 22.287], [7.985, 6.959, 23.821], [7.705, 7.97, 19.653], [9.731, 1.39, 22.001], [3.934, 5.191, 15.656], [8.076, 0.051, 20.172], [3.26, 8.219, 15.458], [3.253, 1.509, 16.089], [4.479, 9.399, 23.759], [4.482, 6.958, 23.824], [9.339, 2.456, 18.9], [6.229, 9.362, 21.805], [4.48, 4.145, 23.77], [9.732, 6.636, 21.999], [4.48, 1.703, 23.816], [9.732, 9.365, 21.803], [6.233, 8.108, 23.392], [0.617, 3.48, 13.217], [6.148, 1.19, 18.534], [2.732, 9.36, 21.805], [2.362, 6.361, 14.708], [6.009, 4.5, 16.504], [7.084, 4.621, 18.16], [2.729, 7.82, 18.322], [0.981, 5.519, 22.3], [9.732, 8.107, 23.386], [0.982, 4.145, 23.772], [0.981, 1.702, 23.818], [6.976, 3.422, 13.141], [2.732, 8.108, 23.392], [2.731, 1.386, 22.0], [9.845, 0.086, 18.013], [2.545, 10.101, 16.014], [9.732, 2.852, 23.399], [6.231, 2.852, 23.397], [2.708, 2.353, 19.171], [0.706, 1.472, 18.54], [7.98, 4.145, 23.773], [2.406, 5.006, 17.985], [2.73, 4.109, 21.816], [7.16, 2.749, 16.126], [4.557, 3.274, 17.473], [4.48, 0.27, 22.285], [0.977, 6.958, 23.821], [6.231, 1.386, 22.003], [6.355, 9.676, 19.465], [2.942, 4.265, 19.711], [7.981, 1.703, 23.82], [0.97, 6.636, 18.327], [1.238, 6.596, 16.348], [7.532, 9.733, 17.671], [8.027, 5.468, 20.268], [0.98, 9.398, 23.758], [4.198, 1.276, 18.077], [7.981, 0.273, 22.286], [4.289, 10.493, 19.933], [9.944, 5.296, 17.961], [2.46, 9.315, 19.728], [2.731, 2.852, 23.395], [9.303, 9.278, 16.21], [0.682, 9.771, 15.6], [0.644, 6.983, 13.914], [4.499, 9.867, 17.142], [8.078, 2.108, 14.237], [7.948, 1.301, 17.588], [9.696, 5.558, 15.619], [2.685, 3.605, 16.432], [9.453, 4.333, 19.588], [1.496, 4.366, 14.913], [9.559, 3.52, 14.568], [7.071, 5.635, 15.038], [0.969, 2.696, 17.065], [3.659, 7.153, 12.844], [9.863, 7.988, 17.729], [0.997, 5.134, 20.094], [2.194, 0.019, 17.982], [4.713, 4.733, 12.792], [8.598, 0.66, 15.723], [1.975, 2.158, 12.558], [0.479, 8.041, 11.987], [4.39, 7.852, 17.21], [5.77, 6.442, 17.314]]}, "structure_after_r2SCAN": {"cell_angstrom": [10.5, 10.5, 29.0], "elements": "O O Si O Si O O O O O Si Si O O O O O O O Si O O Si O O O O O Si O O O O Si O Si O Si O O Si O O O Si O O O Si O Si Si Si Si Si O O O O O O O O O Si Si Si Si O Si O Si Hf O O O Hf Hf O O O O O O Hf Hf O O O O O O O O O O O O O O O Hf Hf O O Hf Hf O O Hf Hf O O O Hf O O Hf Hf Hf O Hf O O O O O Hf O O Hf Hf O Hf O O O O Hf Hf O O Hf Hf Zr O O O Zr Zr La Zr Zr O O O O O O O O O O O La Zr O", "tags": "00010011011110000011101100110101000001010110010010111111110011111000000011221221212122212111122122222211211112222122112211212112221121111212111211111111111111111111111", "positions_angstrom": [[3.497, 2.172, 6.274], [4.709, 10.22, 8.601], [0.591, 2.062, 8.636], [7.518, 2.608, 9.323], [2.102, 1.363, 6.284], [1.678, 7.81, 5.176], [0.907, 2.256, 10.193], [3.187, 0.991, 10.386], [9.574, 1.588, 8.292], [9.716, 1.705, 12.805], [6.778, 3.963, 9.722], [8.86, 5.507, 11.473], [5.537, 3.556, 10.693], [1.025, 2.388, 5.618], [9.637, 4.157, 6.367], [4.038, 8.484, 5.828], [7.383, 0.137, 8.243], [5.687, 0.768, 6.434], [2.082, 5.16, 12.456], [3.524, 5.602, 12.0], [9.665, 6.546, 10.5], [10.448, 8.305, 8.909], [4.608, 0.993, 9.601], [7.626, 4.934, 10.679], [1.365, 6.654, 7.556], [8.922, 6.267, 7.987], [7.788, 8.184, 9.601], [2.355, 7.894, 9.86], [2.509, 8.99, 5.934], [8.3, 7.902, 14.891], [2.26, 10.498, 5.409], [0.823, 0.058, 11.405], [4.19, 7.248, 8.204], [8.236, 1.189, 9.111], [9.948, 6.637, 5.641], [6.011, 10.142, 7.575], [7.526, 5.428, 5.947], [3.914, 7.315, 9.773], [5.747, 3.474, 6.348], [6.962, 0.689, 13.192], [4.978, 2.168, 6.888], [8.41, 6.344, 12.813], [9.96, 4.425, 11.848], [4.911, 2.234, 8.531], [9.001, 5.64, 6.495], [6.132, 7.659, 13.21], [5.216, 6.1, 6.308], [1.629, 1.094, 7.832], [1.826, 1.349, 11.172], [0.963, 3.523, 7.996], [4.883, 8.248, 12.389], [9.026, 7.407, 9.15], [5.586, 0.666, 12.392], [5.518, 3.446, 12.32], [7.371, 6.93, 13.948], [3.817, 5.832, 10.432], [4.881, 8.157, 10.765], [4.672, 9.813, 12.781], [6.573, 4.87, 8.401], [2.074, 9.091, 7.486], [9.385, 9.498, 12.584], [5.724, 0.735, 10.759], [8.77, 0.63, 10.54], [4.77, 2.05, 12.744], [9.671, 0.382, 11.852], [6.244, 4.941, 6.794], [4.938, 7.596, 6.836], [1.471, 7.997, 8.482], [6.199, 8.6, 7.108], [1.042, 6.544, 5.957], [1.518, 5.007, 5.674], [0.704, 3.779, 6.393], [9.351, 9.156, 19.337], [4.496, 5.474, 19.86], [6.155, 6.752, 21.776], [9.655, 4.228, 21.586], [6.319, 6.352, 19.156], [7.905, 5.636, 22.068], [7.901, 9.515, 23.521], [5.13, 8.111, 19.0], [6.155, 4.227, 21.584], [0.701, 8.181, 19.657], [2.655, 6.751, 21.777], [0.938, 0.27, 19.968], [4.404, 5.637, 22.068], [0.903, 0.389, 22.053], [7.908, 7.076, 23.588], [7.634, 8.092, 19.478], [9.654, 1.508, 21.768], [3.89, 5.294, 15.539], [8.014, 0.188, 19.927], [3.232, 8.288, 15.286], [3.304, 1.578, 15.911], [4.402, 9.516, 23.525], [4.405, 7.076, 23.591], [9.329, 2.549, 18.662], [6.152, 9.479, 21.572], [4.403, 4.262, 23.537], [9.655, 6.754, 21.766], [4.403, 1.82, 23.582], [9.655, 9.482, 21.57], [6.156, 8.226, 23.158], [0.598, 3.507, 13.106], [6.081, 1.257, 18.338], [2.655, 9.477, 21.571], [2.358, 6.426, 14.584], [5.977, 4.558, 16.402], [7.038, 4.664, 18.06], [2.691, 7.847, 18.169], [0.904, 5.636, 22.066], [9.655, 8.224, 23.153], [0.905, 4.263, 23.538], [0.904, 1.82, 23.584], [6.932, 3.471, 13.057], [2.655, 8.225, 23.158], [2.654, 1.503, 21.766], [9.802, 0.144, 17.818], [2.543, 10.186, 15.795], [9.655, 2.97, 23.166], [6.154, 2.969, 23.164], [2.605, 2.439, 18.951], [0.658, 1.543, 18.304], [7.903, 4.262, 23.54], [2.266, 5.027, 17.764], [2.653, 4.227, 21.582], [7.118, 2.821, 16.011], [4.491, 3.375, 17.361], [4.403, 0.387, 22.052], [0.9, 7.075, 23.588], [6.154, 1.504, 21.77], [6.287, 9.765, 19.25], [2.867, 4.346, 19.48], [7.904, 1.82, 23.586], [0.892, 6.733, 18.134], [1.21, 6.726, 16.178], [7.488, 9.802, 17.478], [8.001, 5.635, 20.058], [0.903, 9.515, 23.524], [4.144, 1.348, 17.896], [7.904, 0.39, 22.052], [4.213, 10.596, 19.734], [9.886, 5.376, 17.737], [2.395, 9.394, 19.508], [2.654, 2.969, 23.162], [9.276, 9.372, 16.012], [0.673, 9.848, 15.425], [0.619, 6.965, 13.749], [4.454, 9.916, 16.974], [8.059, 2.191, 14.152], [7.908, 1.368, 17.457], [9.68, 5.685, 15.399], [2.645, 3.639, 16.247], [9.352, 4.432, 19.347], [1.474, 4.448, 14.765], [9.535, 3.602, 14.445], [7.015, 5.68, 14.928], [0.956, 2.619, 16.738], [3.609, 7.177, 12.746], [9.791, 8.063, 17.534], [0.922, 5.241, 19.877], [2.154, 0.078, 17.763], [4.656, 4.751, 12.754], [8.586, 0.755, 15.596], [1.967, 2.135, 12.557], [0.42, 8.066, 11.866], [4.343, 7.904, 17.041], [5.753, 6.519, 17.173]]}, "run_times": ["melt and quench of 2 cells with the learned potential PET-MAD, 64 runs (167 atoms): 2,457 to 5,868 s each on 4 vCPUs (AMD EPYC, Intel Xeon).", "r²SCAN relaxation, 128 runs (167 atoms): 83 to 925 s each on 16 vCPUs (AMD EPYC, Intel Xeon).", "HSE06 single point, 4 runs (167 atoms): 431 to 597 s each on 16 vCPUs (AMD EPYC)."]}